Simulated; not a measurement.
{"formula": "TlAlCl4", "space_group": "Pnma", "property": "electronic permittivity and Born charges", "method": {"name": "HSE06 perturbation theory, with the ions held, on the structure from r²SCAN+rVV10", "program": "dft", "known_error": "In our tests of HSE06 on 19 crystals without moments, the electronic permittivity was typically 2% from the measured one, and at worst 35% too low."}, "notes": ["The indices and the reflectance, at normal incidence, hold well below the gap and above the vibrations, and the polarisability is by Clausius and Mossotti's relation. A single permittivity is a mean over directions, and the single index and the reflectance follow from the mean electronic permittivity. The principal indices are listed lowest first, and the birefringence is their spread.", "Tensors have x along a and y in the plane of a and b, and a Born tensor is that of the atom at its site's listed position, with a row for each direction of the field. An element's sites are numbered in the structure's order.", "The values leave out spin–orbit coupling.", "The remaining notes are on the crystal's structure and ground state.", "Without spin–orbit coupling, the gap in r²SCAN+rVV10 of a halide of Tl or Pb is typically about 10% too narrow.", "With spin–orbit coupling a gap in r²SCAN+rVV10 is usually too narrow, so it needn't be nearer the real one than the gap without."], "caution": "Some of these results are doubtful; see the notes after them.", "values": {"electronic_permittivity": 2.93, "refractive_index": 1.71, "principal_refractive_indices": [1.691, 1.703, 1.742], "birefringence": 0.051, "reflectance_below_the_gap": 0.069, "electronic_polarisability_Å3_per_formula_unit": 15.8, "electronic_permittivity_tensor": [[3.03, 0, 0], [0, 2.9, 0], [0, 0, 2.86]], "born_charges_e": [{"site": "Tl", "mean": 1.75, "tensor": [[2.12, 0, 0.06], [0, 1.58, 0], [-0.04, 0, 1.54]]}, {"site": "Al", "mean": 2.54, "tensor": [[2.48, 0, 0.05], [0, 2.74, 0], [-0.05, 0, 2.41]]}, {"site": "Cl1", "mean": -1.04, "tensor": [[-1.13, 0, 0.36], [0, -0.78, 0], [0.33, 0, -1.2]]}, {"site": "Cl2", "mean": -1.02, "tensor": [[-1.35, 0, 0.53], [0, -0.68, 0], [0.54, 0, -1.04]]}, {"site": "Cl3", "mean": -1.11, "tensor": [[-1.06, -0.02, 0.04], [-0.01, -1.43, 0.36], [0.07, 0.34, -0.85]]}]}, "structure": {"cell": {"a": 10.573, "b": 6.932, "c": 9.211}, "sites": [["Tl", "4c", 0.1912, 0.25, 0.2069], ["Al", "4c", 0.0665, 0.25, 0.6878], ["Cl", "4c", 0.2368, 0.25, 0.5617], ["Cl", "4c", 0.3998, 0.25, 0.9435], ["Cl", "8d", 0.0689, 0.0009, 0.826]], "relaxed_in": "r²SCAN+rVV10", "starting_structure": "a calculated one from the Materials Project"}, "ground_state": {"method": "r²SCAN+rVV10", "program": "dft", "energy_above_hull_meV_per_atom": 0, "magnetic_order": "none"}, "notes_on_the_results": {"notes": ["The structure's stability wasn't tested in HSE06. In r²SCAN+rVV10 a vibration at Γ is imaginary, at 21i cm⁻¹."]}, "run_times": {"this_property": ["HSE06 single point (24 atoms, 4 k-points): 14 s on 16 vCPUs (AMD EPYC).", "HSE06 DFPT permittivity and Born charges with their ground state (24 atoms, 4 k-points, further k-points of its own for the field's response): 2.0 min on 16 vCPUs (AMD EPYC).", "Together these used 35 vCPU-minutes."]}}